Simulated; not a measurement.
{"formula": "LiMnNp2O8", "space_group": "Cmmm", "property": "orbital make-up of the electronic states", "method": {"name": "r²SCAN+U (U = 1.7 eV on Mn and 1 eV on Np), with Löwdin's projections of the states", "program": "dft", "known_error": "We haven't tested it with a U on an f shell, and without a U another choice of orbitals often changes a share by 10 to 60% of itself, and typically moves a centre by 0.1 eV, or by 0.3 for an early metal's d and 0.7 for a metal's p."}, "notes": ["The DFT code projects the states on free atoms' orbitals, made orthogonal by Löwdin's method, and our own script averages over energy, so counts and shares are approximate.", "A shell's centre is the mean energy of the middle 80% of its filled states, over all its element's atoms, and its marks are the means around their 10% and 90% points. Its count includes its share of the bonds, so a formally empty shell has one too.", "What a shell has below the lowest energy that is counted, as in the 2s bands of N, O and F, is left out, so its count can be short.", "Energies are from the valence-band top, and states are counted down to −12 eV. A shell may have gaps between its marks, so its centre is a mean and needn't be a level. Weight in a distant band can pull a mark far out, and the centre too.", "The U lowers the filled states of the shell that it acts on and raises the empty ones, so these figures depend on its size.", "In reality the 5f states of Np are much changed by spin–orbit coupling and by correlation, which are left out, so their figures are only a rough guide.", "The shares of the highest filled and the lowest empty state are means over any states that are degenerate with them. Those within 0.3 eV can differ, since a flatter band nearby can outweigh that state.", "The rest of the states lies in shells that aren't named, such as most elements' outer s, or in no orbital, as between the atoms. Most metals' empty p shells aren't projected on, so their neighbours' counts and shares take in part of that weight.", "The d shell of Np is wide enough to take in part of the neighbours' states, so its weight in the filled states can be too high.", "The remaining notes are on the crystal's structure and ground state.", "The ground state's moments on neptunium are the spins alone, without the orbital moments that spin–orbit coupling brings. The real moments on neptunium, and their order, may be quite different, or they may vanish.", "In our tests on oxides, the gap in r²SCAN with a U missed measured ones by 0.5 eV on average, and was about as often too wide as too narrow.", "r²SCAN+U can choose the wrong magnetic order, or give one to a crystal that really has none."], "caution": "The crystal's structure or ground state is in some doubt; see the notes after the results.", "structure": {"cell": {"a": 6.471, "b": 6.436, "c": 6.971}, "sites": [["Li", "2a", 0, 0, 0], ["Mn", "2d", 0, 0, 0.5], ["Np", "4l", 0, 0.5, 0.2459], ["O", "4i", 0, 0.3069, 0], ["O", "4j", 0, 0.2902, 0.5], ["O", "8o", 0.2061, 0, 0.2619]], "relaxed_in": "r²SCAN+U (U = 1.7 eV on Mn and 1 eV on Np)", "starting_structure": "a calculated one from the Alexandria database"}, "values": {"filled_shells": {"Mn 3d": {"electrons_per_atom": 4.8, "centre_eV": -3.61, "lower_mark_eV": -5.2, "upper_mark_eV": -0.9}, "Np 6d": {"electrons_per_atom": 1.6, "centre_eV": -3.68, "lower_mark_eV": -5.1, "upper_mark_eV": -1.9}, "Np 5f": {"electrons_per_atom": 3.6, "centre_eV": -1.71, "lower_mark_eV": -3.5, "upper_mark_eV": -0.4}, "O 2p": {"electrons_per_atom": 4.6, "centre_eV": -2.66, "lower_mark_eV": -4.7, "upper_mark_eV": -0.9}}, "shares_within_0.3_eV_of_the_valence_band_top_percent": {"O 2p": 59, "Np 5f": 30, "Mn 3d": 6, "Np 6d": 1, "the rest": 5}, "shares_within_0.3_eV_of_the_conduction_band_bottom_percent": {"Np 5f": 40, "Mn 3d": 33, "O 2p": 17, "Np 6d": 4, "the rest": 6}, "shares_of_the_highest_filled_state_percent": {"O 2p": 66, "Np 5f": 27, "Mn 3d": 1, "the rest": 6}, "shares_of_the_lowest_empty_state_percent": {"Mn 3d": 42, "Np 5f": 31, "O 2p": 15, "Np 6d": 5, "the rest": 6}}, "ground_state": {"method": "r²SCAN+U", "program": "dft", "energy_above_hull_meV_per_atom": 73, "magnetic_order": "antiferromagnetic"}, "notes_on_the_results": {"notes": ["The remaining notes are on the crystal's structure and ground state.", "The electrons with a U may settle in several states, and this is the lowest that a search found in this cell."]}, "run_times": {"this_property": ["r²SCAN+U single point with density of states (24 atoms, 108 k-points, 576-point k-mesh for the density of states, spin-polarised): 2.0 min on 16 vCPUs (Intel Xeon)."]}}